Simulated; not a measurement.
{"formula": "Tb3CuSnS7", "space_group": "P6_3", "property": "point defect", "of": {"defect": "Sn on Tb's site"}, "method": {"name": "DD-RSH-CAM supercell at one k-point, with the atoms held where r²SCAN left them after a search in PBEsol, and corrected for its size", "program": "VASP 6.6.1, with our DFT code for the band gap and the permittivities, and pydefect 0.10.1 for the correction"}, "notes": ["Charges from +1 to −1 were calculated, in a supercell of 48 atoms whose images lie 9.8 Å apart. There, at one mean-value k-point, away from Γ, VASP relaxed eleven defect structures with PBEsol, and then, with r²SCAN, the best at each charge that the defect held. A relaxation stops, often at its first step in the second functional, once it is predicted to gain under 4 meV more in the first or 8 meV in the second, and that gain is counted. One that runs out of steps may have up to 50 meV left. The size correction (after Kumagai and Oba) uses a static permittivity of 14.5 to 15.6 by axis.", "Only the nearest neighbours are listed, so longer bonds may be left out.", "The remaining notes are on the crystal's structure and ground state.", "Tb is calculated as trivalent, with its 4f electrons held in the core, so their moment and levels are left out. Its PAW file is pslibrary's, regenerated with an added f projector that was set by agreement with VASP.", "r²SCAN puts Cu's and Ag's filled d levels too high, so such a compound's gap is typically 0.6 to 1.1 eV too narrow, and can close.", "The ground state's values with spin–orbit coupling are our DFT code's without it, plus the changes that VASP finds in r²SCAN, since our DFT code can't add it with our PAW files that hold 4f electrons in the core."], "structure": {"cell": {"a": 9.756, "c": 6.251}, "sites": [["Tb", "6c", 0.1522, 0.3601, 0], ["Cu", "2a", 0, 0, 0.1122], ["Sn", "2b", "1/3", "2/3", 0.4342], ["S", "2b", "1/3", "2/3", 0.815], ["S", "6c", 0.0829, 0.5615, 0.2555], ["S", "6c", 0.1152, 0.2604, 0.5802]], "relaxed_in": "r²SCAN", "starting_structure": "a calculated one from the Materials Project"}, "values": {"host_band_gap_eV": 2.96, "stable_charges": [1, -1], "further_charges_may_be_stable": true, "transition_levels": [{"charges": "+1/-1", "above_valence_band_eV": 0.93, "below_conduction_band_eV": 2.03}]}, "ground_state": {"method": "r²SCAN", "program": "our DFT code", "energy_above_hull_meV_per_atom": 1, "magnetic_order_without_4f_moments": "none"}, "notes_on_the_results": {"notes": ["VASP then ran DD-RSH-CAM on four of the defect's structures and on the perfect cell, with the atoms held. Those are the states that were stable in r²SCAN or might become so, and the hybrid hasn't tested any other charge. The valence-band top is the perfect cell's highest level, moved by r²SCAN's step from its k-point to the true top, and the gap of 3.0 eV is DD-RSH-CAM's by our DFT code. These values leave out spin–orbit coupling, which hardly changes the ground state's gap. The 4f electrons of Tb are held in the core, so any band edge, level or trapping that they would bring is left out. DD-RSH-CAM's share of exact exchange falls from 100% at short range to 14% at long range, which is the inverse of the crystal's electronic permittivity, and is half way between at 0.4 Å. In our tests DD-RSH-CAM gives Cu₂O its measured gap, but makes those of CuCl, CuBr and CuI 0.5 to 0.8 eV too wide.", "As the Fermi level rises through the gap, the defect's charge goes from +1 to −1. (+1/−1) lies 0.93 eV above the valence-band top and 2.03 eV below the conduction-band bottom. It takes more than one electron at once, but there the charge 0 lies 0.01 eV higher, so near that a negative U isn't shown.", "Counting from the valence-band top, the study from r²SCAN's energies, in HSE06's gap of 2.6 eV, has (+1/0) at 0.72 eV; (0/−1) at 0.77 eV. That puts (+1/0) 1.84 eV and (0/−1) 1.79 eV below HSE06's conduction-band bottom.", "At a charge of +1, it has 7 S at 2.57 to 3.17 Å, where Tb had 7 S at 2.73 to 3.15 Å and 1 Cu at 3.13 Å (of which 1 Cu is now 3.35 Å away). At a charge of −1, it has 7 S at 2.80 to 3.16 Å and 1 Cu at 3.15 Å, where Tb had 7 S at 2.73 to 3.15 Å and 1 Cu at 3.13 Å."], "on_the_method": {"known_error": "This sort of defect wasn't checked systematically, but donors' levels deeper than 0.1 eV were 0.4 eV from measured ones on average, and anion vacancies' 0.2 eV."}}, "run_times": {"this_property": ["Our DFT code, r²SCAN DFPT permittivity and Born charges with their ground state (24 atoms, 45 k-points, 288-point k-mesh for the field's response in a reduced basis): 8.8 min on 16 vCPUs (AMD EPYC).", "Our DFT code, RPA@r²SCAN dielectric matrix at one q-point with its ground state (24 atoms, 2 k-points, 2,149 empty bands, 100 eV screening cutoff): 1.7 min on 16 vCPUs (AMD EPYC).", "Our DFT code, DD-RSH-CAM single point (24 atoms, 36 k-points): 3.9 min on 16 vCPUs (AMD EPYC).", "Our DFT code, DD-RSH-CAM's screened stand-in single point with band energies (24 atoms, 36 k-points, bands at 1 k-point): 5.5 min on 16 vCPUs (AMD EPYC).", "Our DFT code, r²SCAN single point (24 atoms, 36 k-points): 23 s on 4 vCPUs (AMD EPYC).", "Our DFT code, HSE06 single point with band energies (24 atoms, 36 k-points, bands at 1 k-point): 4.8 min on 16 vCPUs (AMD EPYC).", "Our DFT code, r²SCAN single point with band energies (24 atoms, 45 k-points, bands at 4 k-points): 35 s on 4 vCPUs (AMD EPYC).", "Our DFT code, r²SCAN DFPT Γ-point phonons, permittivity and Born charges with their ground state (24 atoms, 45 k-points, 288-point k-mesh for the field's response in a reduced basis): 32 min on 16 vCPUs (AMD EPYC).", "pydefect, finite-size charge corrections, 22 runs: 2 to 3 s each on 4 vCPUs (Intel Xeon), summing to 45 s.", "Its runs, timed or not, include those on the perfect crystal, and the semilocal search for the defect's structures."]}}